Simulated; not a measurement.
{"formula": "Gd3Si2O6Cl5", "space_group": "C2/m", "property": "refractive index and optical absorption", "method": {"name": "r²SCAN by independent particles, moved to HSE06's gap, without excitons, local fields, phonons or spin–orbit coupling", "program": "dft", "known_error": "We have no test on magnets, and in our tests on 54 other crystals with direct gaps over 1.2 eV, it missed the refractive index measured below the gap by 3% on average."}, "notes": ["In a magnet one shift for all transitions is crude, and those within an ion's own shell, which colour many such crystals, are missing. r²SCAN misplaces the f levels of Gd, so the transitions from or to them are unreliable.", "The onsets share the error of HSE06's gap. In our tests on 19 crystals other than halides to which it gave over 6 eV, HSE06 missed the measured gap, mostly an edge of absorption, by 0.65 eV on average, and was usually too narrow.", "The remaining notes are on the crystal's structure and ground state.", "The gap in r²SCAN is typically 20 to 30% too narrow, by our tests.", "r²SCAN can choose the wrong magnetic order, or give one to a crystal that really has none."], "caution": "The crystal's structure or ground state is in some doubt; see the notes after the results.", "structure": {"cell": {"a": 10.616, "b": 10.496, "c": 11.79, "beta": 103.16}, "sites": [["Gd", "4e", 0.25, 0.25, 0], ["Gd", "8j", 0.1667, 0.2484, 0.669], ["Si", "8j", 0.0361, 0.1447, 0.1429], ["O", "4g", 0, 0.1434, 0], ["O", "4i", 0.0473, 0, 0.1905], ["O", "8j", 0.0865, 0.2173, 0.8281], ["O", "8j", 0.1738, 0.2163, 0.1719], ["Cl", "4i", 0.2268, 0, 0.6678], ["Cl", "4i", 0.3142, 0, 0.0034], ["Cl", "4i", 0.3799, 0, 0.3576], ["Cl", "8j", 0.1058, 0.2159, 0.4202]], "relaxed_in": "r²SCAN", "starting_structure": "a calculated one from the Materials Project"}, "values": {"refractive_index_at_long_wavelengths": 1.69, "electronic_permittivity": 2.87, "refractive_index_at_589_nm": 1.71, "refractive_index_at_589_nm_by_polarisation": {"at 7° from a": 1.69, "nearly perpendicular to the ab plane": 1.7, "along b": 1.74}, "birefringence_at_long_wavelengths": 0.04, "birefringence_at_589_nm": 0.044, "abbe_number": 57, "onset_of_direct_absorption_at_1_per_μm_eV": 6.53, "onset_above_band_gap_eV": 0.33, "onset_of_direct_absorption_at_10_per_μm_eV": 6.72, "direct_absorption_at_589_nm_per_μm": 0, "efficiency_of_an_ideal_solar_cell_0.5_μm_thick_by_direct_absorption_percent": 0.0}, "ground_state": {"method": "r²SCAN", "program": "dft", "energy_above_hull_meV_per_atom": 2, "magnetic_order": "antiferromagnetic", "kind_of_order_is_decided_in_this_method": false}, "notes_on_the_results": {"notes": ["Every transition is moved up by 2.11 eV, which makes the least direct gap 6.28 eV, as in HSE06. The band gap in HSE06 is 6.19 eV, and without phonons nothing is absorbed between the two.", "The transition across r²SCAN's least direct gap, at Γ, is forbidden or nearly so: its Kane energy 2|p|²/m is under 0.01 eV. The first transition at that point whose mean Kane energy is 1 eV or more lies 1.66 eV higher.", "The polarisations' onsets lie close together: their spread, from where one reaches 1 per μm to where all do, is 0.06 eV.", "Up to 13 eV, the mean ε₂, smoothed by 0.1 eV, has peaks of 0.69 at 7.2 eV and 3.8 at 10.4 eV.", "The remaining notes are on the crystal's structure and ground state.", "The magnetic order is undecided, since the lowest states are too close to rank with confidence."]}, "run_times": {"this_property": ["HSE06 single point with band energies (32 atoms, 12 k-points, bands at 3 k-points, spin-polarised): 79 s on 16 vCPUs (AMD EPYC).", "r²SCAN single point with independent-particle optics (32 atoms, 72 k-points, 36-point k-mesh for the optics, 328 bands, k·p interpolation between the k-points, spin-polarised): 5.0 min on 16 vCPUs (AMD EPYC).", "r²SCAN single point with independent-particle optics (32 atoms, 72 k-points, 1 k-point for the optics, 137 empty bands, spin-polarised): 2.8 min on 16 vCPUs (AMD EPYC).", "Together these used 2.4 vCPU-hours."]}}